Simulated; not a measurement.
{"material": "amorphous Sb₄₀S₃₆Te₂₄", "nominal_atomic_percent": {"S": 36.0, "Sb": 40.0, "Te": 24.0}, "how_its_cells_were_made": "A learned potential (a NEP) cooled 6 melts of about 100 atoms (starting temperature 1200 K) at 0.7 to 2.1 K/ps, under 0.3 GPa, and another, PET-MAD, annealed them. VASP, in r²SCAN+rVV10 without spin, then relaxed each glass's atoms and volume at 0 K. The melts were cooled under a load, which was chosen to bring six trial glasses near their measured densities. So fast a quench leaves more disorder than a real glass has, and the composition may really crystallise or unmix.", "cell": "Number 1 of 6. One cell's values scatter about the glass's.", "atoms_in_the_cell": {"S": 36, "Sb": 40, "Te": 24}, "structure": {"method": "A learned potential's quench, last relaxed in r²SCAN+rVV10 by our DFT code.", "cubic_cell_side_angstrom": 14.46, "positions_angstrom": {"S": [[13.9, 2.16, 2.71], [6.61, 10.97, 11.25], [3.27, 9.25, 10.79], [10.85, 1.01, 9.37], [4.32, 6.68, 3.8], [7.49, 13.39, 8.9], [10.22, 12.11, 7.13], [1.82, 6.4, 14.17], [11.31, 9.95, 3.78], [6.57, 3.82, 12.13], [2.51, 8.32, 6.63], [14.35, 10.69, 11.18], [13.57, 6.43, 10.89], [8.02, 9.69, 8.23], [14.03, 2.85, 10.3], [2.7, 1.52, 8.96], [10.23, 7.57, 6.3], [5.66, 4.25, 1.3], [4.41, 1.1, 5.71], [1.9, 10.14, 14.14], [1.96, 4.44, 2.7], [8.88, 2.86, 0.21], [6.5, 11.96, 6.1], [10.98, 6.21, 3.16], [1.57, 14.12, 13.71], [11.15, 0.47, 5.67], [9.08, 12.49, 3.93], [3.12, 4.47, 6.5], [14.21, 2.08, 6.69], [3.25, 1.15, 2.2], [3.03, 11.99, 6.7], [3.04, 12.73, 10.4], [12.93, 13.99, 12.06], [11.09, 0.66, 2.04], [9.7, 3.58, 6.67], [5.45, 0.48, 11.26]], "Sb": [[10.61, 2.58, 4.56], [5.96, 2.44, 14.09], [5.34, 8.34, 5.32], [4.72, 12.83, 4.62], [2.66, 8.26, 1.19], [13.69, 0.13, 14.35], [1.27, 14.45, 6.69], [11.28, 1.37, 11.76], [11.81, 10.88, 13.34], [2.52, 13.4, 1.43], [4.8, 0.37, 8.0], [8.04, 4.55, 1.8], [8.88, 6.14, 4.76], [1.64, 10.98, 9.4], [0.73, 8.67, 12.3], [4.11, 10.74, 12.74], [1.34, 0.08, 10.57], [1.69, 10.39, 5.33], [5.62, 9.55, 9.45], [7.76, 0.85, 10.5], [4.59, 2.9, 10.82], [13.92, 4.6, 2.29], [11.53, 6.4, 12.41], [12.29, 7.91, 4.89], [11.46, 3.33, 8.47], [0.46, 4.59, 11.87], [0.43, 7.83, 8.14], [9.24, 10.19, 5.16], [9.17, 11.53, 9.35], [1.62, 2.08, 3.84], [3.95, 5.7, 13.07], [8.46, 13.67, 6.15], [8.68, 0.61, 1.44], [5.28, 3.7, 5.79], [2.07, 6.24, 4.76], [10.17, 8.18, 1.55], [7.86, 9.05, 12.65], [11.64, 13.34, 3.71], [0.93, 3.61, 8.18], [8.95, 7.16, 9.16]], "Te": [[8.76, 6.46, 14.13], [13.08, 9.7, 7.19], [6.62, 12.53, 2.22], [12.88, 8.35, 14.26], [5.53, 8.83, 14.32], [0.3, 13.53, 4.2], [2.91, 5.65, 10.39], [3.82, 10.38, 3.42], [14.08, 13.2, 8.67], [9.78, 4.55, 10.43], [9.2, 13.99, 12.58], [6.42, 2.77, 8.25], [9.3, 10.85, 0.23], [13.26, 12.01, 1.06], [13.66, 5.61, 6.88], [6.52, 7.12, 10.71], [7.63, 8.4, 3.27], [3.15, 2.93, 13.47], [10.68, 8.75, 10.81], [7.89, 1.92, 3.88], [5.02, 13.24, 0.08], [0.44, 8.15, 2.94], [6.66, 6.24, 6.89], [12.83, 4.06, 14.16]]}}, "density": {"method": "The volume that VASP's r²SCAN+rVV10 gave after the learned potential's quench.", "known_error": "It was about 4% under the measured density in 32 chalcogenide glasses and films.", "g_per_cm3": 4.99}, "thermal_conductivity": {"method": "Calculated by the harmonic theory of Allen and Feldman, in r²SCAN+rVV10 without spin, by our plane-wave PAW DFT code. That relaxed the cell's atoms again at its volume, to 0.003 eV/Å, and found its force constants by perturbation theory, at 300 eV and Γ. They were interpolated to 4×4×4 wavevectors. The long-ranged forces of the Born charges are left out in this cell, and the levels there are smeared by 0.05 eV. A mode's diffusivity sums its couplings to the others by the heat flux, and we gave that sum's delta function a Gaussian's standard deviation of 0.37 meV, which is four spacings of the lower half of the modes. The modes have Bose–Einstein statistics, and the structure is frozen at every temperature. Anharmonicity, the long free paths of sound waves, any electrons' heat and a film's interfaces are left out.", "known_error": "It usually reads low, and it failed its check on changes. For about 35 chalcogenide glasses and films at room temperature, it gave a median of about 0.75 of the measured value, and 0.6 to 1.15 for eight in ten. Most bulk selenides read about 0.7, as did Ge₂Sb₂Te₅, the best-measured film, while one laboratory's films and two Te-rich glasses mostly read high. It followed the changes among bulk Ge–Ga–Se glasses, but among like tellurides it did worse than assuming none. Other temperatures are unchecked, and many such glasses soften or crystallise below 600 K.", "at_300_k_w_per_m_k": 0.198, "along_x_y_and_z_at_300_k_w_per_m_k": [0.206, 0.197, 0.192], "by_temperature_w_per_m_k": {"100 K": 0.177, "150 K": 0.189, "200 K": 0.194, "250 K": 0.197, "300 K": 0.198, "400 K": 0.2, "500 K": 0.201, "600 K": 0.201}, "notes_on_the_results": {"cautions": ["Its response to a field was very uneven, or off by over 10% by the program's estimate, so it was run again without the field."]}}, "notes_on_the_results": {"remarks": ["1 of the 6 melts showed Bragg peaks at first, and ended amorphous only when cooled again, faster."]}, "run_times": ["r²SCAN+rVV10 relaxation, perturbation theory with a field and Allen–Feldman sums in our DFT code (100 atoms): 744 s on 16 vCPUs (AMD EPYC).", "r²SCAN+rVV10 relaxation, perturbation theory and Allen–Feldman sums in our DFT code (100 atoms): 800 s on 16 vCPUs (AMD EPYC)."]}